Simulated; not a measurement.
{"formula": "MnPd3Sn", "space_group": "C2/c", "property": "plasma frequency and Fermi velocity", "method": {"name": "r²SCAN", "program": "The DFT code and BoltzTraP2 26.3.1", "known_error": "In our tests on 28 metals, its plasma frequencies missed the measured ones by 13% in the median and were mostly too high, most of all in the magnets Fe and FeSn, at 1.7 and 2.6 times the measured."}, "notes": ["BoltzTraP2 interpolated the bands from 7753 irreducible k-points. The sums over the Fermi surface are at 300 K, without spin–orbit coupling, averaged over magnetic domains. The plasma frequency is Drude's, unscreened. All electrons are taken to have one mean free path λ, which isn't calculated. Correlations that make electrons heavier are left out.", "These are the figures of the magnetic order that is given, and can change much with that order.", "The remaining notes are on the crystal's structure and ground state.", "r²SCAN can give a metal moments that are too large, or that the real one lacks, and can choose the wrong order."], "caution": "The crystal's structure or ground state is in some doubt; see the notes after the results.", "structure": {"cell": {"a": 4.618, "b": 15.067, "c": 4.628, "beta": 96.3}, "sites": [["Mn", "4e", 0, 0.1433, 0.25], ["Pd", "4e", 0, 0.5555, 0.25], ["Pd", "4e", 0, 0.75, 0.25], ["Pd", "4e", 0, 0.946, 0.25], ["Sn", "4e", 0, 0.3547, 0.25]], "relaxed_in": "r²SCAN", "starting_structure": "a calculated one from the Alexandria database"}, "values": {"plasma_frequency_eV": 4.11, "rms_fermi_velocity_1e5_m_per_s": 5.41, "resistivity_times_mean_free_path_1e-16_ohm_m2": 16.6, "lowest_plasma_frequency_eV": 3.19, "highest_plasma_frequency_eV": 5.17, "resistivity_times_mean_free_path_along_best_axis_1e-16_ohm_m2": 11.1, "resistivity_times_mean_free_path_along_worst_axis_1e-16_ohm_m2": 25.9}, "ground_state": {"method": "r²SCAN", "program": "dft", "energy_above_hull_meV_per_atom": 31, "magnetic_order": "antiferromagnetic"}, "notes_on_the_results": {"notes": ["The plasma frequency is 5.17 eV at 2° from c, 3.72 at 2° from the normal to the bc plane and 3.19 along b, with a root mean square of 4.11. On their own k-mesh, these sums have 0.35 states per eV and atom at the Fermi level.", "The resistivity times λ is 11.1 × 10⁻¹⁶ Ω m² normal to the ab plane, 19.5 along a and 25.9 along b, with a harmonic mean of 16.6.", "The remaining notes are on the crystal's structure and ground state.", "In its magnetic order, a distortion shifts atoms by up to 0.02 Å, which is averaged out in the structure that is given."]}, "run_times": {"this_property": ["r²SCAN single point with band energies, 53 runs (20 atoms, 320 k-points, spin-polarised): from 1.8 min to 3.1 min (both of those: bands at 277 k-points) on 16 vCPUs (AMD EPYC), summing to 2.1 h.", "BoltzTraP2, band interpolation and Boltzmann transport, 4 runs (20 atoms, 18 bands): from 6 s (122 irreducible k-points) to 31 s (2,522 irreducible k-points) on 4 vCPUs (AMD EPYC), summing to 52 s.", "BoltzTraP2, band interpolation and Boltzmann transport (20 atoms, 18 bands, 7,753 irreducible k-points): 4.2 min on 32 vCPUs (AMD EPYC).", "Together these used 36 vCPU-hours."]}}